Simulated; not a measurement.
{"formula": "RbLiZrS3", "space_group": "Cmcm", "property": "band gap", "method": {"name": "HSE06, without phonons or spin–orbit coupling, but for the values that name the coupling", "program": "dft", "known_error": "In our tests on 150 semiconductors to which it gave 1 to 4 eV, HSE06 missed the measured gap by 0.3 eV on average, and was up to about 1 eV too narrow in ionic ones."}, "notes": ["Coordinates of k are in the reciprocal axes of the conventional cell."], "structure": {"cell": {"a": 3.826, "b": 14.48, "c": 10.042}, "sites": [["Rb", "4c", 0, 0.2624, 0.25], ["Li", "4c", 0, 0.5423, 0.25], ["Zr", "4a", 0, 0, 0], ["S", "4c", 0, 0.9512, 0.25], ["S", "8f", 0, 0.383, 0.5447]], "relaxed_in": "r²SCAN", "starting_structure": "a calculated one from the Open Quantum Materials Database"}, "values": {"band_gap_eV": 2.2, "gap_type": "indirect", "valence_top_at": "Γ", "conduction_bottom_at": "zone-boundary point k = (0.5, 0.5, 0)", "least_direct_gap_eV": 2.46, "least_direct_gap_at": "Γ", "band_gap_with_spin_orbit_eV": 2.19}, "ground_state": {"method": "r²SCAN", "program": "dft", "energy_above_hull_meV_per_atom": 0, "band_gap_eV": 1.66, "magnetic_order": "none"}, "notes_on_the_results": {"notes": ["The gap with spin–orbit coupling is HSE06's, less the 0.01 eV that the coupling takes from the gap in r²SCAN on this structure."]}, "run_times": {"this_property": ["HSE06 single point with band energies (12 atoms, 48 k-points, bands at 5 k-points): 18 s on 16 vCPUs (Intel Xeon).", "r²SCAN+SOC single point with band energies (12 atoms, 48 k-points, with a search for the band edges over many further k-points): 12 s on 16 vCPUs (Intel Xeon).", "Together these used 8.0 vCPU-minutes.", "Of these, the runs added for a study of the band edges with spin–orbit coupling (methods run: r²SCAN+SOC) used 3.2 vCPU-minutes.", "A calculation may also rest on runs that weren't added for it."]}}